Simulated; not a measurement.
{"formula": "K2TlBi", "space_group": "Pbcm", "property": "band gap", "method": {"name": "HSE06, without phonons or spin–orbit coupling, but for the values that name the coupling", "program": "dft", "known_error": "In our tests HSE06 closed several narrow gaps, of up to 0.3 eV, and an optical one of 0.75 eV. A zero can also be false where the real crystal has a lower symmetry."}, "caution": "The crystal's structure or ground state is in some doubt; see the notes after the results.", "values": {"band_gap_eV": 0.0, "band_gap_with_spin_orbit_eV": 0.0}, "structure": {"cell": {"a": 7.014, "b": 13.255, "c": 6.458}, "sites": [["K", "4d", 0.0759, 0.159, 0.25], ["K", "4d", 0.3263, 0.477, 0.25], ["Tl", "4c", 0.5435, 0.25, 0], ["Bi", "4d", 0.1798, 0.8903, 0.25]], "relaxed_in": "r²SCAN+rVV10", "starting_structure": "a guess, made by putting other elements into another crystal's structure, and relaxing or resizing it with learned potentials"}, "ground_state": {"method": "r²SCAN+rVV10", "program": "dft", "energy_above_hull_meV_per_atom": 0, "band_gap_eV": 0.0, "band_gap_with_spin_orbit_eV": 0.0, "magnetic_order": "none"}, "notes_on_the_results": {"notes": ["When HSE06 is made self-consistent with spin–orbit coupling, there is still no gap.", "The remaining notes are on the crystal's structure and ground state.", "Learned potentials relaxed some other structures of this formula and put them higher, and DFT didn't calculate them, so one may still be lower."]}, "run_times": {"this_property": ["HSE06 single point with band energies (16 atoms, 24 k-points, bands at 9 k-points): 47 s on 32 vCPUs (Intel Xeon).", "r²SCAN+SOC single point with band energies (16 atoms, 48 k-points, with a search for the band edges over many further k-points): 28 s on 16 vCPUs (AMD EPYC).", "HSE06+SOC single point with band energies (16 atoms, 24 k-points, bands at 3 k-points): 19 min on 8 vCPUs (Intel Xeon).", "r²SCAN single point (16 atoms, 18 k-points): 20 s on 4 vCPUs (Intel Xeon).", "r²SCAN single point (16 atoms, 168 k-points): 16 s on 16 vCPUs (AMD EPYC).", "r²SCAN single point with band energies (16 atoms, 72 k-points, bands at 107 k-points): 22 s on 16 vCPUs (AMD EPYC).", "Together these used 3.3 vCPU-hours."]}}